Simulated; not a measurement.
{"formula": "ZnFe(PO4)2", "space_group": "P2_1/m", "property": "lattice thermal conductivity", "of": {"temperature_K": 300}, "method": {"name": "the phonons' Boltzmann equation with three-phonon, four-phonon and isotope scattering but none by electrons or spins, and wave-like tunnelling between branches, on forces from r²SCAN+U", "program": "The DFT code, phono3py 4.13 and FourPhonon 1.3, with our own scripts for the force constants", "known_error": "In our test on six metals, against the lattice's part in published calculations that have the electrons' scattering, three came within 15% and three were about 2 to 4 times too high, and four carbides and nitrides that we checked for their high values were 4 to 9 times too high."}, "notes": ["The crystal is taken as perfectly ordered, and any mixing of its elements on one kind of site, as in a solid solution, would usually lower the conductivity, and greatly if their masses differ widely.", "The conductivity is a mean over directions, for the perfect lattice as it is at 0 K, whether or not that survives to this temperature.", "The force constants were fitted to the forces in 70 randomly displaced supercells, without the long-range forces of Born charges, which need a gap.", "The forces are those of the ferromagnetic state that was calculated, at 0 K. Heat that the spins carry is left out, and so is their scattering of phonons. That scattering would lower the lattice's part, above all where the spins are disordered.", "The strongest bonds set the cubic forces' share, which says little of a loosely held atom.", "The carriers' medians are weighted by the heat that each mode carries, and that of the free path needn't be the product of the other two. These medians follow whichever modes still carry the heat, so more scattering can raise them.", "Branches are counted from the lowest at each wavevector.", "The phonons' mesh has 315 wavevectors, and a listed mode's share of the heat is that of all its equivalent wavevectors together. The modes nearest Γ also stand for the longer waves that the mesh misses, so their shares, and those of the lowest frequencies, depend on the mesh.", "Tunnelling between branches is in the conductivity, and is left out of the shares of the heat and of the medians.", "An element's sites are numbered in the order in which the structure lists them.", "The heat capacity and the diffusivity too are the vibrations' alone.", "The supercells' electrons are smeared by 0.2 eV, which weakens any anomaly that comes from the Fermi surface.", "Wavevectors q are in the reciprocal axes of the conventional cell.", "The remaining notes are on the crystal's structure and ground state.", "r²SCAN+U can choose the wrong magnetic order, or give one to a crystal that really has none."], "caution": "Some of these results are doubtful; see the notes after them.", "values": {"conductivity_W_per_m_K": 3.0, "conductivity_by_axis_W_per_m_K": {"a": 3.5, "b": 2.8, "c": 2.6}, "principal_conductivities_W_per_m_K": [2.4, 2.8, 3.7], "isotopically_pure_conductivity_W_per_m_K": 3.0, "conductivity_in_100_nm_grains_W_per_m_K": 2.2, "conductivity_by_axis_within_one_100_nm_grain_W_per_m_K": {"a": 2.3, "b": 2.3, "c": 2.0}, "frequency_below_which_heat_is_carried_in_100_nm_grains_cm-1": {"50%": 67, "90%": 206}, "percent_of_heat_by_the_lowest_three_branches_in_100_nm_grains": 65, "lattice_thermal_diffusivity_mm2_per_s": 1.2, "isochoric_heat_capacity_MJ_per_m3_K": 2.48, "heat_carriers": {"median_free_path_nm": 23, "median_speed_km_per_s": 3.1, "median_lifetime_ps": 6.5, "percent_of_heat_capacity_that_carries_half_the_heat": 0.55}, "frequency_below_which_heat_is_carried_cm-1": {"50%": 54, "90%": 163}, "percent_of_heat_by_frequency_cm-1": {"0 to 50": 42, "50 to 100": 37, "100 to 150": 8, "150 to 200": 5, "200 to 250": 2, "250 to 300": 2, "over 300": 4}, "percent_of_heat_by_branch": {"1": 18, "2": 32, "3": 23, "4": 4, "5": 3, "6": 2, "7 to 72": 17}, "modes_that_carry_the_most_heat": [{"branch": 3, "at": "q = (1/9, 0, 0)", "equivalent_wavevectors": 2, "frequency_cm-1": 41, "speed_km_per_s": 5.1, "lifetime_ps": 36, "percent_of_heat": 6.4}, {"branch": 2, "at": "q = (1/9, 1/7, 0)", "equivalent_wavevectors": 4, "frequency_cm-1": 43, "speed_km_per_s": 3.9, "lifetime_ps": 26, "percent_of_heat": 4.6}, {"branch": 2, "at": "q = (1/9, 0, 0)", "equivalent_wavevectors": 2, "frequency_cm-1": 26, "speed_km_per_s": 3.4, "lifetime_ps": 44, "percent_of_heat": 3.5}, {"branch": 2, "at": "q = (0, 1/7, 0)", "equivalent_wavevectors": 2, "frequency_cm-1": 29, "speed_km_per_s": 3.5, "lifetime_ps": 36, "percent_of_heat": 3.3}, {"branch": 1, "at": "q = (0, 0, 1/5)", "equivalent_wavevectors": 2, "frequency_cm-1": 21, "speed_km_per_s": 2.9, "lifetime_ps": 52, "percent_of_heat": 2.5}, {"branch": 2, "at": "q = (1/9, 0, 1/5)", "equivalent_wavevectors": 2, "frequency_cm-1": 35, "speed_km_per_s": 3.3, "lifetime_ps": 36, "percent_of_heat": 2.3}, {"branch": 3, "at": "q = (0, 0, 1/5)", "equivalent_wavevectors": 2, "frequency_cm-1": 34, "speed_km_per_s": 4.0, "lifetime_ps": 21, "percent_of_heat": 2.0}, {"branch": 2, "at": "q = (1/9, 0, −1/5)", "equivalent_wavevectors": 2, "frequency_cm-1": 32, "speed_km_per_s": 3.1, "lifetime_ps": 34, "percent_of_heat": 1.9}], "heat_capacity_weighted_anharmonic_linewidth_percent_of_frequency": 2.8, "cubic_forces_at_classical_thermal_displacements_percent_of_harmonic": 16, "four_phonon_percent_of_heat_carrying_phonons_scattering": 13, "tunnelling_percent_of_conductivity": 11}, "structure": {"cell": {"a": 4.802, "b": 5.834, "c": 9.756, "beta": 90.25}, "sites": [["Zn", "2e", 0.0822, 0.25, 0.2188], ["Fe", "2e", 0.4352, 0.25, 0.7219], ["P", "2e", 0.6031, 0.25, 0.407], ["P", "2e", 0.8819, 0.25, 0.9059], ["O", "2e", 0.1935, 0.25, 0.8772], ["O", "2e", 0.2898, 0.25, 0.3889], ["O", "2e", 0.6672, 0.25, 0.5612], ["O", "2e", 0.8397, 0.25, 0.0596], ["O", "4f", 0.2725, 0.5478, 0.166], ["O", "4f", 0.2548, 0.541, 0.6629]], "relaxed_in": "r²SCAN+U (U = 2.5 eV on Fe)", "starting_structure": "a calculated one from the Alexandria database"}, "ground_state": {"method": "r²SCAN+U", "program": "dft", "energy_above_hull_meV_per_atom": 101, "magnetic_order": "ferromagnetic"}, "notes_on_the_results": {"notes": ["The direction of the lowest principal value lies 24° from c.", "In r²SCAN+U the crystal has no gap, or one of under 0.1 eV. Heat that electrons carry, which is most of a good metal's, is left out, and so is their scattering of phonons. In our test, InAs, InSb and black phosphorus, whose calculated gaps are under 0.1 eV, came within 13% of their measured conductivities. Cu, TiC and θ-TaN came within 15% of the lattice's part in published calculations that have that scattering, but W was 4 times as high. Al was about 2 to 3.5 times as high as published even without it. TiN, HfN, TaC and NbC, which were checked for their high values, were 4 to 9 times as high as published lattice parts.", "The conductivity would be 15% higher without four-phonon scattering, and 1% lower in the relaxation-time approximation.", "Our own correction for the longest sound waves, which phono3py's mesh samples poorly, gives 15% of the conductivity.", "The grains' walls are taken to scatter every phonon. The conductivity in grains includes 0.33 W/(m K) of tunnelling, which was calculated again with the walls' scattering added to the modes' widths. The values by axis within one grain include tunnelling.", "Tunnelling isn't calculated again for the mean values without four-phonon scattering and with one isotope of each element, but is held at 0.33 W/(m K).", "By the fitted force constants, the lowest optical mode at Γ is 59 cm⁻¹, moving the atoms mostly along a, with 37% of its kinetic energy on Zn, 33% on O (13% on O5), 16% on Fe and 14% on P; and the lowest mode of the waves that double the cell, at q = (0, 0, 1/2), is 42 cm⁻¹, moving the atoms mostly along a, with 37% of its kinetic energy on O (11% on O5 and 10% on O6), 28% on Zn, 19% on P (11% on P1) and 16% on Fe. A mode can be low because its atoms are heavy, so these shares needn't show which atom is held most loosely.", "A separate calculation of its harmonic spectrum, by frozen waves, found no imaginary mode at its own wavevectors.", "The remaining notes are on the crystal's structure and ground state.", "The ground state's Fermi level lies about 0.4 eV below a gap of about 2.1 eV, with 2 holes between them for every 24 atoms.", "The crystal comes out as a metal with its U, which suits insulators: a U favours moments, and an order of charges or orbitals that would open a gap can be missed."]}, "run_times": {"this_property": ["Drawing of randomly displaced supercells: 3 s on 4 vCPUs (AMD EPYC).", "r²SCAN+U single point, 74 runs (spin-polarised): from 71 s (72 atoms, 36 k-points) to 14 min (120 atoms, 48 k-points) on 16 vCPUs (Intel Xeon), summing to 3.6 h.", "phono3py and FourPhonon, phonon Boltzmann transport with three-phonon scattering and randomly sampled four-phonon processes, after a fit of force constants to given forces (24 atoms, 315 three-phonon q-points): 7.3 min on 16 vCPUs (Intel Xeon).", "Together these used 59 vCPU-hours."]}}